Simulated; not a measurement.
{"formula": "CaY2Au3In3", "space_group": "Amm2", "property": "optical response and colour of a metal", "method": {"name": "r²SCAN", "program": "dft", "known_error": "In our tests on 21 metals, its reflectance near 633 nm missed the measured one by 4 percentage points in the median, but by 19 to 28 in copper, TiN and AuAl₂, and in an earlier test by 38 in VN."}, "notes": ["The spectrum is that of independent particles, without local fields or spin–orbit coupling. The free electrons' damping isn't calculated, but taken as 0.1 eV. The transitions between bands are smeared by 0.1 eV, and their lifetimes, which would smooth peaks and dips, are left out.", "A reflectance is a flat surface's at normal incidence, and the colour is that of its mirror reflection in daylight. They and ε are means over polarisations. The film is free-standing and has that mean ε, and the sunlight is AM1.5G. The sphere is far smaller than the wavelength, and a value for a range is a mean over photon energy. The dip is the lowest clear local minimum from 390 to 750 nm, and its place is only rough.", "r²SCAN puts the filled d bands of Au too high, so any transitions from them begin too low, in a true metal by some tenths of an eV.", "The lowest plasmon is taken as the first energy at which ε₁ rises through zero with an ε₂ under 2, or under 5 if that zero is sharp. The strongest peak of energy loss can lie far higher. Over 8 eV ε₁ often grazes zero, so the plasmon can be many eV wide, and another zero could have counted. Its energy hasn't been tested against measurement."], "structure": {"cell": {"a": 3.936, "b": 13.481, "c": 7.801}, "sites": [["Ca", "2a", 0, 0, 0], ["Y", "4d", 0, 0.2025, 0.3951], ["Au", "2a", 0, 0, 0.5913], ["Au", "4e", 0.5, 0.1697, 0.1001], ["In", "2b", 0.5, 0, 0.3321], ["In", "4e", 0.5, 0.129, 0.7297]], "relaxed_in": "r²SCAN", "starting_structure": "a calculated one from the Open Quantum Materials Database"}, "values": {"unscreened_plasma_energy_of_free_electrons_eV": 3.8, "least_unscreened_plasma_energy_over_polarisations_eV": 2.68, "polarisation_of_plasmon_and_onset": "along a", "lowest_plasmon_eV": 11.97, "interband_onset_eV": null, "reflectance_percent": {"450 nm": 50, "550 nm": 57, "633 nm": 60, "650 nm": 60}, "permittivity_at_633_nm": {"ε1": -2.1, "ε2": 23}, "dip_in_reflectance": {"wavelength_nm": 490, "reflectance_percent": 48}, "interband_ε2": {"0.5 eV": 21, "0.75 eV": 14, "1 eV": 32, "1.25 eV": 42, "1.5 eV": 32, "2 eV": 22, "3 eV": 15, "5 eV": 5.2}, "plasmonic_quality_−ε1/ε2_at_633_nm": 0.09, "colour_CIELAB": {"L*": 80, "a*": 3, "b*": 7, "C*": 7}, "sunlight_absorbed_by_an_opaque_piece_percent": 41, "daylight_through_a_10_nm_film_percent": 25, "width_of_hyperbolic_range_eV": 0.13, "absorption_of_a_small_sphere_in_water_um2_per_um3": {"400 to 700 nm": 17, "700 to 1350 nm": 4.0}, "mean_interband_ε2_from_800_to_2500_nm": 28}, "ground_state": {"method": "r²SCAN", "program": "dft", "energy_above_hull_meV_per_atom": 7, "magnetic_order": "none"}, "notes_on_the_results": {"notes": ["The free electrons' plasma energy is 3.80 eV (5.3 along a, 2.8 along b and 2.7 along c). The plasmon is given for light polarised along a, where the crystal conducts best. That polarisation's ε₁ first rises through zero at 1.18 eV, but with an ε₂ of 30 that is too damped to count as a plasmon. The lowest zero that is sharp, or has little loss, is the plasmon at 11.97 eV.", "Up to 8 eV, the mean ε₂ of the transitions between bands has a local peak of 42 at 1.2 eV. For light polarised along a, the ε₂ of the transitions between bands is already over 1 at 0.3 eV, the lowest energy that is looked at, so no onset is given. A clear window, in which it stays under 1 just above the plasmon, is looked for only where the plasmon lies under 5 eV.", "At 633 nm, by axis, ε is −9.0 + 13i along a, 1.5 + 30i along b and 1.3 + 25i along c. Depending on the polarisation, it reflects 64% along a, 59% along b and 56% along c, a contrast of 8 points.", "The absorption of a small sphere of it in water has no strong, clear peak between 0.5 and 5 eV, but rises to 96 μm² per μm³ by 5 eV. The sphere's plasmon needs ε₁ near −3.5 and a small ε₂.", "From 0.67 eV to 0.80 eV the crystal is hyperbolic: ε₁ is negative for one polarisation and positive for another, and in both larger in size than ε₂. The loss matters least at 0.77 eV, where ε is −23 + 15i along a, 23 + 19i along b and 27 + 17i along c. Its lower end is set by the positive ε₁, and just beyond it ε is 18 + 18i along c. Its upper end is set by the negative ε₁, and just beyond it ε is −15 + 16i along a."]}, "run_times": {"this_property": ["r²SCAN single point with independent-particle optics (9 atoms, 288 k-points, 72-point k-mesh for the optics, 140 bands, k·p interpolation between the k-points): 96 s on 4 vCPUs (AMD EPYC)."]}}